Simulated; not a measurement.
{"formula": "EuSe", "space_group": "Fm-3m", "property": "a calculation that gave no result", "of": "the optical frequencies, with the atoms that move in each", "method": {"name": "lattice dynamics at Γ, starting from the crystal as relaxed in LAK", "program": "VASP 6.6.1", "in_general": "The harmonic frequencies at the zone centre of the primitive cell are calculated in the ground state's own method and magnetic order, for a metal or an insulator. They leave out the longitudinal shift, anharmonicity and the rest of the zone, so they can't show that a crystal is stable. Against 15 or more crystals' measurements, r²SCAN's and HSE06's highest frequency was typically 2 or 3% off, more if soft. Our DFT code gives the force constants, or VASP the forces on displaced atoms, from which our own scripts take them. The scripts impose the crystal's symmetry and the acoustic sum rule, and find the modes."}, "notes": ["Its times may leave out other runs that it had begun."], "structure": {"cell": {"a": 6.216}, "sites": [["Eu", "4a", 0, 0, 0], ["Se", "4b", 0.5, 0.5, 0.5]], "relaxed_in": "LAK", "starting_structure": "a measured one from the Crystallography Open Database"}, "notes_on_the_results": {"notes": ["The electrons settled in another magnetic state."]}, "run_times": {"this_calculation": ["VASP, LAK forces in one displaced cell for Γ phonons (2 atoms, 15×15×15 k-mesh, spin-polarised): 7.3 min on 16 vCPUs (Intel Xeon)."]}}